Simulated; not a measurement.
{"formula": "C20H10BF2N3S4", "space_group": "P-1", "property": "point defect", "of": {"defect": "C vacancy", "site": ["C", "2i", 0.2586, 0.9805, 0.2328]}, "method": {"name": "r²SCAN+rVV10 supercell at one k-point, searched from several starting structures in PBEsol, corrected for its size, and set against HSE06's band edges", "program": "VASP 6.6.1, with our DFT code for the band edges and the permittivity, and pydefect 0.10.1 for the correction"}, "notes": ["Only the nearest neighbours are listed, so longer bonds may be left out."], "caution": "Some of these results are doubtful; see the notes after them.", "values": {"host_band_gap_eV": 2.39, "stable_charges": [0], "transition_levels": [], "formation_energy_with_fermi_level_at_valence_band_top_eV": {"0": 0.52}, "formation_energy_with_fermi_level_in_mid_gap_eV": 0.52, "growth_for_these_energies": {"chemical_potentials_from_elements_at_0_K_eV": {"C": 0.0}, "in_equilibrium_with": ["the phases into which the crystal would decompose, in its place", "elemental C", "solid (NH₄)₂S₅ from the Materials Project", "solid (NH₄)₂S from OQMD", "solid CH₄ from the Materials Project"]}}, "structure": {"cell": {"a": 7.409, "b": 11.928, "c": 11.904, "alpha": 64.96, "beta": 84.01, "gamma": 77.34}, "sites": [["C", "2i", 0.049, 0.4396, 0.2525], ["C", "2i", 0.0779, 0.3853, 0.1658], ["C", "2i", 0.1231, 0.293, 0.0117], ["C", "2i", 0.2055, 0.4762, 0.2662], ["C", "2i", 0.2123, 0.9823, 0.7259], ["C", "2i", 0.2243, 0.1115, 0.6675], ["C", "2i", 0.2325, 0.5267, 0.3531], ["C", "2i", 0.2409, 0.3395, 0.5668], ["C", "2i", 0.2458, 0.4682, 0.4829], ["C", "2i", 0.2586, 0.9805, 0.2328], ["C", "2i", 0.2553, 0.3805, 0.1131], ["C", "2i", 0.2627, 0.931, 0.8476], ["C", "2i", 0.2793, 0.6564, 0.4268], ["C", "2i", 0.2842, 0.0379, 0.3081], ["C", "2i", 0.2887, 0.7834, 0.4037], ["C", "2i", 0.2813, 0.328, 0.0245], ["C", "2i", 0.2809, 0.1565, 0.7462], ["C", "2i", 0.2877, 0.2857, 0.69], ["C", "2i", 0.3149, 0.9636, 0.4339], ["C", "2i", 0.3161, 0.835, 0.4837], ["H", "2i", 0.0777, 0.5492, 0.6955], ["H", "2i", 0.0991, 0.2519, 0.9507], ["H", "2i", 0.1664, 0.9295, 0.6833], ["H", "2i", 0.2341, 0.0318, 0.1343], ["H", "2i", 0.2686, 0.8353, 0.9155], ["H", "2i", 0.2817, 0.1383, 0.2683], ["H", "2i", 0.3286, 0.3388, 0.7342], ["H", "2i", 0.3384, 0.0067, 0.4935], ["H", "2i", 0.34, 0.7749, 0.5811], ["H", "2i", 0.4074, 0.3165, 0.9728], ["B", "2i", 0.2491, 0.7742, 0.205], ["N", "2i", 0.2558, 0.6471, 0.3195], ["N", "2i", 0.2621, 0.8568, 0.2806], ["N", "2i", 0.2751, 0.5518, 0.5272], ["S", "2i", 0.0567, 0.6759, 0.8946], ["S", "2i", 0.1838, 0.2305, 0.5207], ["S", "2i", 0.324, 0.0375, 0.8917], ["S", "2i", 0.3892, 0.4442, 0.1715], ["F", "2i", 0.0902, 0.8173, 0.1383], ["F", "2i", 0.403, 0.7764, 0.1278]], "relaxed_in": "r²SCAN+rVV10", "starting_structure": "a measured one from the Crystallography Open Database"}, "ground_state": {"method": "r²SCAN+rVV10", "program": "our DFT code", "energy_above_hull_meV_per_atom": 246, "magnetic_order": "none"}, "notes_on_the_results": {"notes": ["Charges from +2 to −2 were calculated, in a supercell of 160 atoms whose images lie 12.6 Å apart. There, at one mean-value k-point, away from Γ, VASP relaxed ten defect structures with PBEsol, and then, with r²SCAN+rVV10, the best at each charge that the defect held. A relaxation stops, often at its first step in the second functional, once it is predicted to gain under 4 meV more in the first or 8 meV in the second, and that gain is counted. One that runs out of steps may have up to 50 meV left. The size correction (after Kumagai and Oba) uses a static permittivity of 3.0 to 4.6 by axis. Of three sites it is on the one that is lowest at a charge of 0, by 1.89 and 2.20 eV in PBEsol. Its other charges were started only there, and on another site its levels may differ. Of the 20 sites that C has, only three were calculated.", "Aligned by the mean electrostatic potential, HSE06's valence-band top lies 0.26 eV below r²SCAN+rVV10's, and its conduction-band bottom 0.35 eV above r²SCAN+rVV10's, whose gap is 1.78 eV with the supercell's settings. Unless it is said below, a deep level stays put while those edges move, so its depth changes by that edge's shift.", "The defect is neutral at every Fermi level, with no level in the gap. No negative state was found to be stable in the gap (though the crossing (0/−1) lies only 0.17 eV inside the conduction band).", "At a charge of 0, one H atom nearby moves 1.9 Å, into the empty site, and then has 1 C at 1.10 Å, while 2 other H atoms move 1.0 to 1.3 Å, and 3 atoms have between them formed 1 C–H bond of 1.10 Å and 1 C–N bond of 1.45 Å.", "By these energies the crystal can't form from F₂, H₂ and N₂ at 1000 K and 1 bar (−1.09 eV for F, −0.71 eV for H and −1.03 eV for N), so, of the growths that its competing phases allow, the one that needs the least of those gases is taken, whether or not it is the best. These energies put the crystal 246 meV per atom above its competing phases of other formulas, so it is taken as level with them, which narrows the chemical potentials' range or fixes them.", "These numbers aren't settled, and are only for information. With the Fermi level at the valence-band top, the formation energy came out at 3.08 eV at a charge of −1.", "With the Fermi level at the valence-band top, the formation energy is 6.75 eV at a charge of −2. By these runs that charge is never stable, and in a larger cell the defect may not keep it.", "No growth is in equilibrium with so unstable a crystal. Its own atoms' chemical potentials are on average 0.25 eV higher than those that are used, and one element's may be many times that, which would shift the formation energies, but not the levels.", "The remaining notes are on the crystal's structure and ground state.", "In our tests on crystals of molecules, so narrow a gap in r²SCAN+rVV10 was typically 25 to 40% narrower than HSE06's, which may itself be too narrow."], "on_the_method": {"known_error": "This sort of defect wasn't checked systematically, but donors' levels deeper than 0.1 eV were 0.4 eV from measured ones on average, and anion vacancies' 0.6 eV; formation energies were 0.5 eV off for Schottky and Frenkel pairs, nearly all in halides, and a like calculation of neutral oxygen vacancies was 0.8 eV off."}}, "run_times": {"this_property": ["Our DFT code, r²SCAN single point, 2 runs (80 atoms): 18 s (45 k-points) and 25 s (12 k-points) on 16 vCPUs.", "Our DFT code, r²SCAN single point with band energies, 3 runs (80 atoms): from 16 s (24 k-points, bands at 4 k-points) to 48 s (12 k-points, bands at 45 k-points) on 16 vCPUs, summing to 1.7 min.", "Our DFT code, HSE06 single point with band energies (80 atoms, 8 k-points, bands at 2 k-points): 6.6 min on 32 vCPUs (Intel Xeon).", "Our DFT code, r²SCAN DFPT Γ-point phonons, permittivity and Born charges with their ground state (80 atoms, 24 k-points, further k-points of its own for the field's response): 16 min on 16 vCPUs (Intel Xeon).", "pydefect, finite-size charge corrections, 9 runs: 2 s each on 4 vCPUs, summing to 18 s.", "Its runs, timed or not, include those on the perfect crystal, and any on an element, but not those behind its hull of competing phases."]}}